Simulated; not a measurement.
{"formula": "CuInSiSe4", "space_group": "I-4", "property": "dielectric response", "method": {"name": "r²SCAN perturbation theory for the field, and r²SCAN+rVV10 finite displacements for the vibrations, at 0 K", "program": "dft", "known_error": "In our tests against measurements, in r²SCAN, electronic permittivities over 5, in transition metals' compounds, were typically 16% too high (12 crystals), and static ones under 20 in those compounds were 13% off (10, mostly measured at room temperature)."}, "notes": ["In our tests on crystals that have gaps under 1.5 eV and no Pb or Bi, the electronic permittivity was up to 40% off.", "Our six compounds of Cu had electronic permittivities 15 to 38% too high.", "The indices and the reflectance, at normal incidence, hold well below the gap and above the vibrations, and the polarisability is by Clausius and Mossotti's relation. A single permittivity is a mean over directions, and the single index and the reflectance follow from the mean electronic permittivity. The principal indices are listed lowest first, and the birefringence is their spread.", "Tensors have x along a and y in the plane of a and b, and a Born tensor is that of the atom at its site's listed position, with a row for each direction of the field.", "The listed frequencies are harmonic, at Γ and transverse, with each degenerate set given once. Stability away from Γ wasn't calculated.", "The static permittivity is for a cell that keeps its shape, so it leaves out any part from a piezoelectric strain.", "The remaining notes are on the crystal's structure and ground state.", "r²SCAN+rVV10 puts Cu's and Ag's filled d levels too high, so such a compound's gap is typically 0.6 to 1.1 eV too narrow, and can close."], "caution": "Some of these results are doubtful; see the notes after them.", "structure": {"cell": {"a": 5.78, "c": 10.32}, "sites": [["Cu", "2a", 0, 0, 0], ["In", "2b", 0, 0, 0.5], ["Si", "2c", 0, 0.5, 0.25], ["Se", "8g", 0.2279, 0.2422, 0.1402]], "relaxed_in": "r²SCAN+rVV10", "starting_structure": "a calculated one, made by putting other elements into a structure from the Materials Project or the Crystallography Open Database and relaxing it with the learned potential PET-OMat"}, "values": {"static_permittivity": 10.1, "electronic_permittivity": 7.55, "ionic_permittivity": 2.58, "refractive_index": 2.75, "principal_refractive_indices": [2.737, 2.752, 2.752], "birefringence": 0.014, "reflectance_below_the_gap": 0.217, "electronic_polarisability_Å3_per_formula_unit": 28.2, "static_permittivity_tensor": [[9.91, 0, 0], [0, 9.91, 0], [0, 0, 10.6]], "electronic_permittivity_tensor": [[7.57, 0, 0], [0, 7.57, 0], [0, 0, 7.49]], "born_charges_e": [{"site": "Cu", "mean": 0.8, "tensor": [[0.82, 0.07, 0], [-0.07, 0.82, 0], [0, 0, 0.75]]}, {"site": "In", "mean": 2.93, "tensor": [[2.91, 0.59, 0], [-0.59, 2.91, 0], [0, 0, 2.96]]}, {"site": "Si", "mean": 2.67, "tensor": [[2.52, -0.5, 0], [0.5, 2.52, 0], [0, 0, 2.98]]}, {"site": "Se", "mean": -1.6, "tensor": [[-1.81, -0.04, 0.69], [0.04, -1.31, -0.08], [0.77, -0.36, -1.67]]}], "infrared_active_frequencies_cm-1": [64, 78, 100, 148, 173, 174, 215, 227, 364, 418], "permittivity_that_each_adds": [0.41, 0.27, 0.23, 0.03, 0.33, 0.05, 0.53, 0.11, 0.28, 0.33], "other_optical_frequencies_cm-1": [137, 179, 219], "highest_polar_longitudinal_frequency_cm-1": 432}, "ground_state": {"method": "r²SCAN+rVV10", "program": "dft", "energy_above_hull_meV_per_atom": 0, "magnetic_order": "none"}, "notes_on_the_results": {"notes": ["The least direct gap is only 1.45 eV in r²SCAN+rVV10, whose gaps are usually too narrow, so the electronic permittivity and the figures that grow with it may be too large. In our tests r²SCAN's ε∞ was 7% above measurement in GaAs, but 29% in Cu₂O, whose band edge has d states.", "Of the 2.58 that the ions add to the mean permittivity, 0.53 comes from the vibration at 215 cm⁻¹ (kinetic energy 68% Se and 30% In), 0.41 from that at 64 cm⁻¹ (62% Se, 23% Cu and 14% In) and 0.33 from that at 173 cm⁻¹ (47% Cu, 32% Se and 18% In). The polar vibrations' mean frequency, weighted by what each adds and taken over inverse squares, is 114 cm⁻¹.", "The lowest optical vibration's kinetic energy is 62% Se, 23% Cu and 14% In, and the highest one's 84% Si and 16% Se."]}, "run_times": {"this_property": ["r²SCAN+rVV10 finite-difference Γ-point phonons with their ground state (7 atoms, 128 k-points): 49 s on 16 vCPUs (AMD EPYC).", "r²SCAN DFPT permittivity and Born charges with their ground state (7 atoms, 128 k-points, further k-points of its own for the field's response): 33 s on 16 vCPUs (AMD EPYC).", "Together these used 22 vCPU-minutes."]}}